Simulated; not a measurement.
{"formula": "Ba2YFe3O8", "space_group": "P4/mmm", "property": "infrared spectrum", "method": {"name": "r²SCAN+U (U = 2.5 eV on Fe), from the harmonic vibrations at Γ and the Born charges, with those charges from Berry phases, and with the electronic permittivity in HSE06", "program": "dft", "known_error": "In our tests of r²SCAN on 200 measured infrared and Raman lines of 41 crystals, half of the frequencies were within 1.6% and nine in ten within 7%, soft ones worst, but no intensity was compared with a measurement; none of those tests was on a magnet."}, "notes": ["In our tests HSE06's electronic permittivity was 5% below the measured one in MnO, and 7 to 25% below PBEsol+U's in four oxides.", "By symmetry, the optical modes are 4A1g + B1g + 5Eg, seen in Raman spectra alone; 6A2u + 8Eu, seen in infrared spectra alone; and 2B2u, seen in neither.", "The lines are at their harmonic, transverse frequencies. Stability away from Γ wasn't calculated. Intensities are areas, averaged over directions and for a mole of the formula as it's written. A relative one has the largest as 100, and is null where symmetry forbids the line. Brackets give the direction of the field that is absorbed. Only the main shares of the kinetic energy are given. A line with no motion named may still stretch bonds.", "The remaining notes are on the crystal's structure and ground state.", "In our tests on oxides, the gap in r²SCAN with a U missed measured ones by 0.5 eV on average, and was about as often too wide as too narrow.", "r²SCAN+U can choose the wrong magnetic order, or give one to a crystal that really has none."], "values": {"infrared_active_lines": 14, "strongest_line_cm-1": 294, "its_intensity_km_per_mol": 4455, "total_intensity_km_per_mol": 12985, "highest_polar_longitudinal_frequency_cm-1": 690, "lines": [{"frequency_cm-1": 86, "symmetry": "Eu (⊥ c)", "relative_intensity": 0, "raman_active": false, "kinetic_energy": "Y 35%, Ba 31%, Fe 17%"}, {"frequency_cm-1": 90, "symmetry": "Eg", "relative_intensity": null, "raman_active": true, "kinetic_energy": "Ba 81%"}, {"frequency_cm-1": 97, "symmetry": "A2u (∥ c)", "relative_intensity": 10, "raman_active": false, "kinetic_energy": "O 31%, Ba 31%, Fe 27%"}, {"frequency_cm-1": 138, "symmetry": "A1g", "relative_intensity": null, "raman_active": true, "kinetic_energy": "Ba 89%"}, {"frequency_cm-1": 147, "symmetry": "Eg", "relative_intensity": null, "raman_active": true, "kinetic_energy": "Fe 56%, O 26%, Ba 17%"}, {"frequency_cm-1": 161, "symmetry": "A2u (∥ c)", "relative_intensity": 0, "raman_active": false, "kinetic_energy": "Fe 71%, Ba 25%"}, {"frequency_cm-1": 181, "symmetry": "Eu (⊥ c)", "relative_intensity": 10, "raman_active": false, "kinetic_energy": "Fe 45%, Ba 27%, O 22%"}, {"frequency_cm-1": 185, "symmetry": "Eu (⊥ c)", "relative_intensity": 3, "raman_active": false, "kinetic_energy": "Fe 45%, Y 43%"}, {"frequency_cm-1": 192, "symmetry": "B2u", "relative_intensity": null, "raman_active": false, "kinetic_energy": "O 100%"}, {"frequency_cm-1": 219, "symmetry": "A1g", "relative_intensity": null, "raman_active": true, "kinetic_energy": "Fe 70%, O 20%"}, {"frequency_cm-1": 222, "symmetry": "A2u (∥ c)", "relative_intensity": 17, "raman_active": false, "kinetic_energy": "Y 67%, O 18%"}, {"frequency_cm-1": 256, "symmetry": "B2u", "relative_intensity": null, "raman_active": false, "kinetic_energy": "O 100%"}, {"frequency_cm-1": 281, "symmetry": "Eu (⊥ c)", "relative_intensity": 55, "raman_active": false, "kinetic_energy": "O 83%"}, {"frequency_cm-1": 293, "symmetry": "Eg", "relative_intensity": null, "raman_active": true, "kinetic_energy": "O 99%"}, {"frequency_cm-1": 293, "symmetry": "Eu (⊥ c)", "relative_intensity": 0, "raman_active": false, "kinetic_energy": "O 80%, Fe 20%"}, {"frequency_cm-1": 294, "symmetry": "Eu (⊥ c)", "relative_intensity": 100, "raman_active": false, "kinetic_energy": "O 73%, Fe 26%"}, {"frequency_cm-1": 300, "symmetry": "Eg", "relative_intensity": null, "raman_active": true, "kinetic_energy": "O 70%, Fe 30%", "motion": "stretches Fe–O"}, {"frequency_cm-1": 330, "symmetry": "A2u (∥ c)", "relative_intensity": 34, "raman_active": false, "kinetic_energy": "O 65%, Fe 35%"}, {"frequency_cm-1": 360, "symmetry": "B1g", "relative_intensity": null, "raman_active": true, "kinetic_energy": "O 100%"}, {"frequency_cm-1": 470, "symmetry": "A2u (∥ c)", "relative_intensity": 0, "raman_active": false, "kinetic_energy": "O 79%"}, {"frequency_cm-1": 478, "symmetry": "A1g", "relative_intensity": null, "raman_active": true, "kinetic_energy": "O 94%"}, {"frequency_cm-1": 487, "symmetry": "Eg", "relative_intensity": null, "raman_active": true, "kinetic_energy": "O 98%", "motion": "stretches Fe–O"}, {"frequency_cm-1": 495, "symmetry": "Eu (⊥ c)", "relative_intensity": 18, "raman_active": false, "kinetic_energy": "O 98%", "motion": "stretches Fe–O"}, {"frequency_cm-1": 557, "symmetry": "Eu (⊥ c)", "relative_intensity": 27, "raman_active": false, "kinetic_energy": "O 95%", "motion": "stretches Fe–O"}, {"frequency_cm-1": 641, "symmetry": "A2u (∥ c)", "relative_intensity": 15, "raman_active": false, "kinetic_energy": "O 84%", "motion": "stretches Fe–O"}, {"frequency_cm-1": 684, "symmetry": "A1g", "relative_intensity": null, "raman_active": true, "kinetic_energy": "O 83%, Fe 17%", "motion": "stretches Fe–O"}]}, "structure": {"cell": {"a": 3.924, "c": 11.836}, "sites": [["Ba", "2g", 0, 0, 0.3375], ["Y", "1a", 0, 0, 0], ["Fe", "1d", 0.5, 0.5, 0.5], ["Fe", "2h", 0.5, 0.5, 0.1599], ["O", "2e", 0, 0.5, 0.5], ["O", "2h", 0.5, 0.5, 0.3155], ["O", "4i", 0, 0.5, 0.1173]], "relaxed_in": "r²SCAN+U (U = 2.5 eV on Fe)", "starting_structure": "a calculated one from the Materials Project"}, "ground_state": {"method": "r²SCAN+U", "program": "dft", "energy_above_hull_meV_per_atom": 1, "magnetic_order": "antiferromagnetic"}, "notes_on_the_results": {"notes": ["The Born charges, as means over directions and each element's atoms, are 2.72 for Ba, 4.08 for Y, 3.58 for Fe and −2.53 for O."]}, "run_times": {"this_property": ["r²SCAN+U finite-difference Γ-point phonons with their ground state (28 atoms, 75 k-points, spin-polarised): 29 min on 16 vCPUs (AMD EPYC).", "r²SCAN+U single point with Berry-phase polarisation, 19 runs (28 atoms, 6×6×6 k-mesh, spin-polarised): 2.1 to 11 min each on 16 vCPUs, summing to 95 min.", "HSE06 single point (28 atoms, 25 k-points, spin-polarised): 2.2 min on 16 vCPUs (AMD EPYC).", "HSE06 DFPT permittivity and Born charges with their ground state (28 atoms, 25 k-points, spin-polarised): 30 min on 32 vCPUs (Intel Xeon).", "Together these used 50 vCPU-hours."]}}